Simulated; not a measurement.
{"formula": "Na3YIn2O6", "space_group": "C2/m", "property": "spin–orbit splittings at the band edges", "method": {"name": "r²SCAN with spin–orbit coupling", "program": "dft", "known_error": "In our tests on 11 semiconductors with no atom heavier than tellurium, r²SCAN's split-off energies were typically 5% under the measured ones (in Carrier and Wei, arXiv:cond-mat/0403409), while its gaps are usually too narrow, and its spin splittings have had only one test against measurement (Sakano et al., arXiv:1205.3005)."}, "notes": ["The bands, and so the gap, were made self-consistent with spin–orbit coupling, with no atom moved.", "The crystal has an inversion, which with time reversal keeps every level twofold, so no band's spins are split.", "Coordinates of k are in the reciprocal axes of the conventional cell.", "The remaining notes are on the crystal's structure and ground state.", "The gap in r²SCAN is typically 20 to 30% too narrow, by our tests."], "structure": {"cell": {"a": 5.688, "b": 9.86, "c": 5.808, "beta": 108.94}, "sites": [["Na", "2a", 0, 0, 0], ["Na", "4g", 0, 0.3283, 0], ["Y", "2d", 0, 0.5, 0.5], ["In", "4h", 0, 0.1664, 0.5], ["O", "4i", 0.23, 0, 0.7167], ["O", "8j", 0.2423, 0.3292, 0.715]], "relaxed_in": "r²SCAN", "starting_structure": "a calculated one from the Alexandria database"}, "values": {"r²SCAN_gap_without_the_coupling_eV": 3.18, "r²SCAN_gap_with_the_coupling_eV": 3.18, "valence_top_at": "near k = (0.33, 1, −0.33)", "conduction_bottom_at": "Γ", "valence_spin_splitting_meV": 0, "valence_spin_splitting_coefficient_α_eV_Å": 0, "conduction_spin_splitting_meV": 0, "conduction_spin_splitting_coefficient_α_eV_Å": 0}, "ground_state": {"method": "r²SCAN", "program": "dft", "energy_above_hull_meV_per_atom": 24, "magnetic_order": "none"}, "notes_on_the_results": {"notes": ["Without the coupling, neither edge is a threefold level that lies clear of the other bands, so no split-off energy is given."]}, "run_times": {"this_property": ["r²SCAN+SOC single point with band energies (12 atoms, 4×4×4 k-mesh, with a search for the band edges over many further k-points): 12 s on 16 vCPUs (Intel Xeon)."]}}